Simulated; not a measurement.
{"material": "amorphous Al₀.₉Tm₀.₁O₁.₅ on GaN", "family": "amorphous insulators on GaN and silicon carbide", "design": {"channel": "GaN", "host": "Al", "guest": "Tm", "share": 0.1, "nitrogen": 0}, "what": "one periodic stack of amorphous Al₀.₉Tm₀.₁O₁.₅ and GaN(0001), with two interfaces", "formula": "Al45Ga120Tm5H18N120O84", "method": "Quenched from the melt with the learned potential PET-MAD, and partly relaxed in r²SCAN (our DFT code) with the channel's inner planes held. The barriers use this stack's line-up, HSE06 edges for the channel, and dielectric-dependent PBE0 edges for the vibrating glass. The channel is two mirrored halves, whose backs are capped with hydrogen and face each other across a gap.", "check_against_measurements": {"summary": "Barriers for holes were compared with 18 photoemission values from three groups, mostly of simple oxides on GaN. A change of insulator within one group's values was 0.63 eV off, against 1.03 eV for predicting no change, but among the metal oxides alone it was hardly better than predicting no change. Barriers for electrons failed the same check (1.6 eV off, no better than no change), and oxynitrides, the interface's own dipole and the other properties are unchecked.", "properties": {"barrier for holes": {"bar": "missed, with an error in a change of 0.63 eV, where 0.5 was allowed and predicting no change gives 1.03", "least_change_taken_as_resolved": "0.65 eV"}}, "failed": {"barrier for electrons": "an error in a change of 1.63 eV, against a bar of 0.50 and 1.60 for predicting no change"}}, "known_limit": "Against 12 measured cases on GaN and SiC, ten of this method's conduction edges were within about 0.8 eV, as often high as low. MgO's was about 3 eV too low, and that of an oxide of Al and Ti 1.5 eV too high. So a change in the barrier for electrons between insulators was no better than predicting none. Where our DFT code holds a lanthanide's 4f shell in the core, it uses pslibrary's PAW files with an added f projector. That projector was set by agreement with VASP, so a repeat in VASP isn't wholly independent.", "caveats": ["The learned potential treated Tm as Lu. DFT has Tm with its 4f shell in the core, so the edges leave out any 4f levels.", "By our own rule, a cell is partly crystallised if its cations' strongest Bragg peak is over half a perfect crystal's. Glassy ones have 0.15 to 0.4 of it, and some lie between.", "The hybrid's gaps of these glasses can miss those of real films by about 2 eV either way. Silica's is 9.9 eV against a measured 8.9 (Afanas'ev and Stesmans, 2000), and MgO's barriers on GaN are 2.3 eV for holes and 0.1 for electrons, against a measured 1.2 and 2.8 (Supardan and colleagues, 2019)."], "against_photoemission": "This very pair wasn't compared. In the check's Al₂O₃ on GaN, the insulator's conduction edge over the channel's valence edge is 0.13 eV above the median of 3 series of measurements (whose values span 0.8 eV), and the barrier for holes is within 0.1 eV of the median of 2 series of measurements (whose values span 0.8 eV). This design may miss by another amount.", "quench_ps": 13.8, "partly_crystallised": false, "strongest_bragg_peak_of_the_cations": 0.218, "barriers_ev": {"electrons": 2.427, "holes": 1.393}, "r2scan_gap_at_one_k_point_ev": 1.742, "largest_force_left_ev_angstrom": 0.209, "structure_from_learned_potential": {"lattice_angstrom": [[9.567, 5.524, 0.0], [-9.567, 5.524, 0.0], [0.0, 0.0, 45.612]], "sites_fractional": [["Ga", 0.0028, 0.4946, 0.6155], ["Ga", 0.1713, 0.8326, 0.6143], ["Ga", 0.0062, 0.999, 0.6141], ["Ga", 0.1716, 0.3358, 0.6155], ["Ga", 0.3433, 0.6695, 0.6127], ["Ga", 0.3371, 0.1658, 0.6149], ["Ga", 0.506, 0.4968, 0.6166], ["Ga", 0.6791, 0.8356, 0.6162], ["Ga", 0.5031, 0.995, 0.6148], ["Ga", 0.6676, 0.3265, 0.6158], ["Ga", 0.8433, 0.6628, 0.6168], ["Ga", 0.8379, 0.1637, 0.6148], ["N", 0.1697, 0.6653, 0.6008], ["N", 0.3386, 0.0001, 0.6008], ["N", 0.172, 0.1678, 0.6013], ["N", 0.3434, 0.5013, 0.6009], ["N", 0.5121, 0.8346, 0.6007], ["N", 0.5033, 0.3301, 0.6014], ["N", 0.674, 0.6644, 0.6028], ["N", 0.8416, 0.0007, 0.6005], ["N", 0.6701, 0.1627, 0.6013], ["N", 0.8343, 0.4932, 0.6019], ["N", 0.0041, 0.8311, 0.6012], ["N", 0.0013, 0.3292, 0.6006], ["Ga", 0.1665, 0.6662, 0.5581], ["Ga", 0.3342, 0.0003, 0.5581], ["Ga", 0.1674, 0.1672, 0.5583], ["Ga", 0.3349, 0.4998, 0.5583], ["Ga", 0.5022, 0.8339, 0.558], ["Ga", 0.5005, 0.3332, 0.5584], ["Ga", 0.6675, 0.6663, 0.5593], ["Ga", 0.834, 0.0001, 0.558], ["Ga", 0.6673, 0.1663, 0.5584], ["Ga", 0.8334, 0.499, 0.5587], ["Ga", 0.0, 0.8327, 0.5582], ["Ga", 1.0, 0.3327, 0.5582], ["N", 0.0, 0.5, 0.5442], ["N", 0.1667, 0.8333, 0.5442], ["N", 0.0, 0.0, 0.5442], ["N", 0.1667, 0.3333, 0.5442], ["N", 0.3333, 0.6667, 0.5442], ["N", 0.3333, 0.1667, 0.5442], ["N", 0.5, 0.5, 0.5442], ["N", 0.6667, 0.8333, 0.5442], ["N", 0.5, 0.0, 0.5442], ["N", 0.6667, 0.3333, 0.5442], ["N", 0.8333, 0.6667, 0.5442], ["N", 0.8333, 0.1667, 0.5442], ["Ga", 0.0, 0.5, 0.5013], ["Ga", 0.1667, 0.8333, 0.5013], ["Ga", 0.0, 0.0, 0.5013], ["Ga", 0.1667, 0.3333, 0.5013], ["Ga", 0.3333, 0.6667, 0.5013], ["Ga", 0.3333, 0.1667, 0.5013], ["Ga", 0.5, 0.5, 0.5013], ["Ga", 0.6667, 0.8333, 0.5013], ["Ga", 0.5, 0.0, 0.5013], ["Ga", 0.6667, 0.3333, 0.5013], ["Ga", 0.8333, 0.6667, 0.5013], ["Ga", 0.8333, 0.1667, 0.5013], ["N", 0.1667, 0.6667, 0.4872], ["N", 0.3333, 1.0, 0.4872], ["N", 0.1667, 0.1667, 0.4872], ["N", 0.3333, 0.5, 0.4872], ["N", 0.5, 0.8333, 0.4872], ["N", 0.5, 0.3333, 0.4872], ["N", 0.6667, 0.6667, 0.4872], ["N", 0.8333, 1.0, 0.4872], ["N", 0.6667, 0.1667, 0.4872], ["N", 0.8333, 0.5, 0.4872], ["N", 0.0, 0.8333, 0.4872], ["N", 1.0, 0.3333, 0.4872], ["Ga", 0.1667, 0.6667, 0.4443], ["Ga", 0.3333, 1.0, 0.4443], ["Ga", 0.1667, 0.1667, 0.4443], ["Ga", 0.3333, 0.5, 0.4443], ["Ga", 0.5, 0.8333, 0.4443], ["Ga", 0.5, 0.3333, 0.4443], ["Ga", 0.6667, 0.6667, 0.4443], ["Ga", 0.8333, 1.0, 0.4443], ["Ga", 0.6667, 0.1667, 0.4443], ["Ga", 0.8333, 0.5, 0.4443], ["Ga", 0.0, 0.8333, 0.4443], ["Ga", 1.0, 0.3333, 0.4443], ["N", 0.0, 0.5, 0.4303], ["N", 0.1667, 0.8333, 0.4303], ["N", 0.0, 0.0, 0.4303], ["N", 0.1667, 0.3333, 0.4303], ["N", 0.3333, 0.6667, 0.4303], ["N", 0.3333, 0.1667, 0.4303], ["N", 0.5, 0.5, 0.4303], ["N", 0.6667, 0.8333, 0.4303], ["N", 0.5, 0.0, 0.4303], ["N", 0.6667, 0.3333, 0.4303], ["N", 0.8333, 0.6667, 0.4303], ["N", 0.8333, 0.1667, 0.4303], ["Ga", 0.0, 0.5, 0.3874], ["Ga", 0.1667, 0.8333, 0.3874], ["Ga", 0.0, 0.0, 0.3874], ["Ga", 0.1667, 0.3333, 0.3874], ["Ga", 0.3333, 0.6667, 0.3874], ["Ga", 0.3333, 0.1667, 0.3874], ["Ga", 0.5, 0.5, 0.3874], ["Ga", 0.6667, 0.8333, 0.3874], ["Ga", 0.5, 0.0, 0.3874], ["Ga", 0.6667, 0.3333, 0.3874], ["Ga", 0.8333, 0.6667, 0.3874], ["Ga", 0.8333, 0.1667, 0.3874], ["N", 0.1667, 0.6667, 0.3733], ["N", 0.3333, 1.0, 0.3733], ["N", 0.1667, 0.1667, 0.3733], ["N", 0.3333, 0.5, 0.3733], ["N", 0.5, 0.8333, 0.3733], ["N", 0.5, 0.3333, 0.3733], ["N", 0.6667, 0.6667, 0.3733], ["N", 0.8333, 1.0, 0.3733], ["N", 0.6667, 0.1667, 0.3733], ["N", 0.8333, 0.5, 0.3733], ["N", 0.0, 0.8333, 0.3733], ["N", 1.0, 0.3333, 0.3733], ["H", 0.3333, 1.0, 0.351], ["H", 0.1667, 0.1667, 0.351], ["H", 0.3333, 0.5, 0.351], ["H", 0.5, 0.8333, 0.351], ["H", 0.6667, 0.6667, 0.351], ["H", 0.6667, 0.1667, 0.351], ["H", 0.8333, 0.5, 0.351], ["H", 0.0, 0.8333, 0.351], ["H", 1.0, 0.3333, 0.351], ["Ga", 0.9966, 0.5007, 0.9999], ["Ga", 0.1614, 0.8349, 0.0039], ["Ga", 0.9961, 0.0019, 0.0028], ["Ga", 0.1696, 0.3447, 0.9998], ["Ga", 0.3283, 0.6716, 0.9987], ["Ga", 0.3299, 0.171, 0.0006], ["Ga", 0.5015, 0.4982, 0.0011], ["Ga", 0.6621, 0.8296, 0.0006], ["Ga", 0.4966, 0.006, 0.0005], ["Ga", 0.668, 0.3346, 0.9995], ["Ga", 0.8319, 0.6685, 0.0018], ["Ga", 0.837, 0.1697, 0.9998], ["N", 0.1619, 0.6666, 0.0149], ["N", 0.3295, 0.0039, 0.0151], ["N", 0.1644, 0.1732, 0.0135], ["N", 0.3374, 0.509, 0.0136], ["N", 0.4966, 0.837, 0.0125], ["N", 0.5001, 0.3304, 0.015], ["N", 0.6661, 0.6674, 0.0154], ["N", 0.827, 0.9991, 0.0141], ["N", 0.6681, 0.1665, 0.0137], ["N", 0.8314, 0.5012, 0.0138], ["N", 0.9957, 0.8353, 0.0158], ["N", 0.0014, 0.3366, 0.0145], ["Ga", 0.1661, 0.6656, 0.0574], ["Ga", 0.3335, 0.0012, 0.0576], ["Ga", 0.1672, 0.1683, 0.057], ["Ga", 0.3342, 0.5016, 0.0567], ["Ga", 0.4992, 0.8335, 0.0564], ["Ga", 0.5007, 0.333, 0.0572], ["Ga", 0.6666, 0.6667, 0.0576], ["Ga", 0.8317, 0.9999, 0.0571], ["Ga", 0.6672, 0.1667, 0.0567], ["Ga", 0.8331, 0.4997, 0.0569], ["Ga", 0.9991, 0.8332, 0.0582], ["Ga", 0.0004, 0.3337, 0.057], ["N", 0.0, 0.5, 0.071], ["N", 0.1667, 0.8333, 0.071], ["N", 0.0, 0.0, 0.071], ["N", 0.1667, 0.3333, 0.071], ["N", 0.3333, 0.6667, 0.071], ["N", 0.3333, 0.1667, 0.071], ["N", 0.5, 0.5, 0.071], ["N", 0.6667, 0.8333, 0.071], ["N", 0.5, 0.0, 0.071], ["N", 0.6667, 0.3333, 0.071], ["N", 0.8333, 0.6667, 0.071], ["N", 0.8333, 0.1667, 0.071], ["Ga", 0.0, 0.5, 0.1139], ["Ga", 0.1667, 0.8333, 0.1139], ["Ga", 0.0, 0.0, 0.1139], ["Ga", 0.1667, 0.3333, 0.1139], ["Ga", 0.3333, 0.6667, 0.1139], ["Ga", 0.3333, 0.1667, 0.1139], ["Ga", 0.5, 0.5, 0.1139], ["Ga", 0.6667, 0.8333, 0.1139], ["Ga", 0.5, 0.0, 0.1139], ["Ga", 0.6667, 0.3333, 0.1139], ["Ga", 0.8333, 0.6667, 0.1139], ["Ga", 0.8333, 0.1667, 0.1139], ["N", 0.1667, 0.6667, 0.1279], ["N", 0.3333, 1.0, 0.1279], ["N", 0.1667, 0.1667, 0.1279], ["N", 0.3333, 0.5, 0.1279], ["N", 0.5, 0.8333, 0.1279], ["N", 0.5, 0.3333, 0.1279], ["N", 0.6667, 0.6667, 0.1279], ["N", 0.8333, 1.0, 0.1279], ["N", 0.6667, 0.1667, 0.1279], ["N", 0.8333, 0.5, 0.1279], ["N", 0.0, 0.8333, 0.1279], ["N", 1.0, 0.3333, 0.1279], ["Ga", 0.1667, 0.6667, 0.1708], ["Ga", 0.3333, 1.0, 0.1708], ["Ga", 0.1667, 0.1667, 0.1708], ["Ga", 0.3333, 0.5, 0.1708], ["Ga", 0.5, 0.8333, 0.1708], ["Ga", 0.5, 0.3333, 0.1708], ["Ga", 0.6667, 0.6667, 0.1708], ["Ga", 0.8333, 1.0, 0.1708], ["Ga", 0.6667, 0.1667, 0.1708], ["Ga", 0.8333, 0.5, 0.1708], ["Ga", 0.0, 0.8333, 0.1708], ["Ga", 1.0, 0.3333, 0.1708], ["N", 0.0, 0.5, 0.1849], ["N", 0.1667, 0.8333, 0.1849], ["N", 0.0, 0.0, 0.1849], ["N", 0.1667, 0.3333, 0.1849], ["N", 0.3333, 0.6667, 0.1849], ["N", 0.3333, 0.1667, 0.1849], ["N", 0.5, 0.5, 0.1849], ["N", 0.6667, 0.8333, 0.1849], ["N", 0.5, 0.0, 0.1849], ["N", 0.6667, 0.3333, 0.1849], ["N", 0.8333, 0.6667, 0.1849], ["N", 0.8333, 0.1667, 0.1849], ["Ga", 0.0, 0.5, 0.2278], ["Ga", 0.1667, 0.8333, 0.2278], ["Ga", 0.0, 0.0, 0.2278], ["Ga", 0.1667, 0.3333, 0.2278], ["Ga", 0.3333, 0.6667, 0.2278], ["Ga", 0.3333, 0.1667, 0.2278], ["Ga", 0.5, 0.5, 0.2278], ["Ga", 0.6667, 0.8333, 0.2278], ["Ga", 0.5, 0.0, 0.2278], ["Ga", 0.6667, 0.3333, 0.2278], ["Ga", 0.8333, 0.6667, 0.2278], ["Ga", 0.8333, 0.1667, 0.2278], ["N", 0.1667, 0.6667, 0.2418], ["N", 0.3333, 1.0, 0.2418], ["N", 0.1667, 0.1667, 0.2418], ["N", 0.3333, 0.5, 0.2418], ["N", 0.5, 0.8333, 0.2418], ["N", 0.5, 0.3333, 0.2418], ["N", 0.6667, 0.6667, 0.2418], ["N", 0.8333, 1.0, 0.2418], ["N", 0.6667, 0.1667, 0.2418], ["N", 0.8333, 0.5, 0.2418], ["N", 0.0, 0.8333, 0.2418], ["N", 1.0, 0.3333, 0.2418], ["H", 0.3333, 1.0, 0.2642], ["H", 0.1667, 0.1667, 0.2642], ["H", 0.3333, 0.5, 0.2642], ["H", 0.5, 0.8333, 0.2642], ["H", 0.6667, 0.6667, 0.2642], ["H", 0.6667, 0.1667, 0.2642], ["H", 0.8333, 0.5, 0.2642], ["H", 0.0, 0.8333, 0.2642], ["H", 1.0, 0.3333, 0.2642], ["O", 0.0145, 0.4253, 0.7219], ["Al", 0.3493, 0.7602, 0.8935], ["Al", 0.8424, 0.9678, 0.8369], ["O", 0.907, 0.4689, 0.7727], ["O", 0.3692, 0.3881, 0.9071], ["O", 0.8181, 0.1217, 0.844], ["O", 0.0238, 0.0076, 0.6556], ["O", 0.2703, 0.1613, 0.8706], ["O", 0.0173, 0.4898, 0.6554], ["O", 0.6492, 0.6805, 0.9113], ["O", 0.4031, 0.0813, 0.8178], ["O", 0.2958, 0.8742, 0.9089], ["O", 0.5216, 0.8432, 0.9053], ["O", 0.7843, 0.4302, 0.8941], ["O", 0.9812, 0.0133, 0.8651], ["O", 0.8054, 0.6163, 0.7163], ["Al", 0.1189, 0.1674, 0.8805], ["O", 0.504, 0.5568, 0.8538], ["O", 0.7031, 0.8493, 0.8601], ["Al", 0.405, 0.5729, 0.8258], ["Al", 0.9444, 0.0924, 0.9386], ["O", 0.1339, 0.9753, 0.7084], ["O", 0.368, 0.6899, 0.7352], ["Al", 0.6693, 0.1276, 0.7434], ["O", 0.011, 0.3743, 0.9151], ["Al", 0.8599, 0.5427, 0.8652], ["Al", 0.1954, 0.5283, 0.6676], ["O", 0.1157, 0.7107, 0.8079], ["O", 0.1086, 0.3087, 0.864], ["O", 0.0018, 0.3196, 0.8044], ["O", 0.8067, 0.1251, 0.6557], ["Al", 0.9687, 0.7402, 0.817], ["O", 0.6938, 0.1566, 0.7068], ["Al", 0.283, 0.3405, 0.7707], ["O", 0.6616, 0.4649, 0.7704], ["O", 0.0303, 0.552, 0.8643], ["Al", 0.9716, 0.852, 0.8754], ["Al", 0.3892, 0.0951, 0.7794], ["O", 0.8398, 0.5532, 0.8262], ["O", 0.1273, 0.3088, 0.7529], ["Al", 0.0065, 0.0161, 0.7228], ["O", 0.8298, 0.9153, 0.7078], ["O", 0.1467, 0.8445, 0.9631], ["O", 0.0264, 0.8711, 0.9107], ["Al", 0.1004, 0.4529, 0.8822], ["O", 0.8792, 0.1862, 0.9598], ["Al", 0.8754, 0.9039, 0.782], ["O", 0.0169, 0.1544, 0.7006], ["Al", 0.9988, 0.8434, 0.9468], ["O", 0.1834, 0.6589, 0.6911], ["Tm", 0.7065, 0.6658, 0.6794], ["O", 0.8166, 0.0075, 0.7996], ["Al", 0.1709, 0.6674, 0.84], ["O", 0.3449, 0.202, 0.9595], ["O", 0.3402, 0.6898, 0.6527], ["O", 0.7376, 0.7717, 0.76], ["O", 0.2542, 0.4739, 0.7035], ["Al", 0.6541, 0.1319, 0.6709], ["O", 0.0973, 0.7122, 0.735], ["Al", 0.2201, 0.8952, 0.7287], ["O", 0.7368, 0.8503, 0.655], ["O", 0.4266, 0.4584, 0.7492], ["Al", 0.4968, 0.1893, 0.9461], ["O", 0.5625, 0.3271, 0.8581], ["Al", 0.1416, 0.3696, 0.8269], ["Al", 0.4278, 0.313, 0.8821], ["O", 0.6726, 0.2986, 0.9597], ["O", 0.9907, 0.4764, 0.9599], ["O", 0.5359, 0.4848, 0.9628], ["Al", 0.6411, 0.263, 0.89], ["Tm", 0.3009, 0.979, 0.8649], ["O", 0.7118, 0.266, 0.8132], ["Al", 0.5607, 0.1981, 0.8345], ["O", 0.8401, 0.6913, 0.9601], ["O", 0.0846, 0.8278, 0.8513], ["O", 0.2947, 0.928, 0.7647], ["O", 0.2321, 0.5442, 0.8401], ["Al", 0.3305, 0.8341, 0.6729], ["O", 0.6316, 0.2758, 0.6565], ["Al", 0.1512, 0.5065, 0.9403], ["Tm", 0.6936, 0.0289, 0.8808], ["Al", 0.0964, 0.3219, 0.7145], ["O", 0.8019, 0.9841, 0.917], ["O", 0.7216, 0.1886, 0.9122], ["O", 0.1078, 0.1768, 0.9197], ["Al", 0.0491, 0.6427, 0.772], ["O", 0.4874, 0.2247, 0.9096], ["Tm", 0.4156, 0.8105, 0.7717], ["Al", 0.2774, 0.2999, 0.9375], ["O", 0.1586, 0.5629, 0.7674], ["Al", 0.5132, 0.336, 0.7474], ["O", 0.5768, 0.6897, 0.7107], ["O", 0.208, 0.3906, 0.9592], ["Al", 0.6476, 0.8313, 0.9247], ["O", 0.4603, 0.7145, 0.8038], ["O", 0.3226, 0.7963, 0.8573], ["O", 0.5012, 0.9804, 0.6558], ["Al", 0.8511, 0.3153, 0.9366], ["O", 0.3523, 0.9275, 0.7051], ["O", 0.1847, 0.3761, 0.6535], ["Al", 0.1838, 0.6011, 0.7281], ["O", 0.8237, 0.2073, 0.7652], ["O", 0.0148, 0.0014, 0.7595], ["O", 0.198, 0.8699, 0.6549], ["Al", 0.8735, 0.0171, 0.6725], ["Al", 0.4987, 0.3106, 0.6725], ["O", 0.2387, 0.5849, 0.9049], ["O", 0.512, 0.3301, 0.7096], ["Al", 0.2975, 0.8553, 0.9463], ["Al", 0.7776, 0.6344, 0.7535], ["O", 0.2925, 0.3963, 0.8079], ["Al", 0.656, 0.6792, 0.8713], ["O", 0.6119, 0.941, 0.7489], ["O", 0.641, 0.7788, 0.9612], ["O", 0.5501, 0.1807, 0.7592], ["Al", 0.8256, 0.1745, 0.8051], ["O", 0.3336, 0.1679, 0.6576], ["O", 0.3491, 0.2236, 0.769], ["O", 0.5401, 0.478, 0.6567], ["O", 0.284, 0.6893, 0.9588], ["O", 0.8984, 0.8534, 0.818], ["Al", 0.6658, 0.6317, 0.9469], ["Al", 0.7699, 0.4323, 0.7957], ["Al", 0.4137, 0.5671, 0.7233], ["Tm", 0.956, 0.5792, 0.6909], ["O", 0.8698, 0.6522, 0.6569], ["O", 0.5538, 0.1001, 0.8659], ["O", 0.8217, 0.6831, 0.8711], ["O", 0.4486, 0.0127, 0.9602], ["Al", 0.9985, 0.3733, 0.7649], ["Al", 0.1796, 0.011, 0.6702], ["O", 0.9825, 0.9852, 0.9623], ["Al", 0.6785, 0.8419, 0.7317], ["O", 0.9269, 0.7102, 0.7773]]}, "structure_after_r2scan": {"lattice_angstrom": [[9.567, 5.524, 0.0], [-9.567, 5.524, 0.0], [0.0, 0.0, 45.612]], "sites_fractional": [["Ga", 0.0016, 0.4947, 0.6154], ["Ga", 0.1694, 0.8324, 0.6141], ["Ga", 0.0045, 0.9993, 0.6141], ["Ga", 0.1711, 0.3365, 0.6154], ["Ga", 0.3418, 0.6694, 0.6128], ["Ga", 0.3354, 0.1652, 0.6148], ["Ga", 0.5048, 0.4967, 0.616], ["Ga", 0.6779, 0.8357, 0.6157], ["Ga", 0.5014, 0.9946, 0.6147], ["Ga", 0.6659, 0.3268, 0.6156], ["Ga", 0.8417, 0.6627, 0.6167], ["Ga", 0.8361, 0.1639, 0.6146], ["N", 0.1685, 0.6654, 0.6007], ["N", 0.3374, 0.9999, 0.6007], ["N", 0.1711, 0.1681, 0.6012], ["N", 0.3428, 0.5021, 0.6006], ["N", 0.5107, 0.8346, 0.6005], ["N", 0.5018, 0.3297, 0.6012], ["N", 0.6731, 0.6645, 0.6025], ["N", 0.8405, 0.0014, 0.6002], ["N", 0.6684, 0.1629, 0.6012], ["N", 0.8331, 0.4932, 0.6018], ["N", 0.0025, 0.8314, 0.601], ["N", 0.0004, 0.3294, 0.6005], ["Ga", 0.1663, 0.6663, 0.5582], ["Ga", 0.3341, 0.0003, 0.5581], ["Ga", 0.1673, 0.1674, 0.5584], ["Ga", 0.3349, 0.5, 0.5583], ["Ga", 0.502, 0.8339, 0.5581], ["Ga", 0.5002, 0.333, 0.5584], ["Ga", 0.6674, 0.6663, 0.5592], ["Ga", 0.8341, 0.0003, 0.558], ["Ga", 0.667, 0.1664, 0.5584], ["Ga", 0.8332, 0.4991, 0.5588], ["Ga", 0.9998, 0.8327, 0.5583], ["Ga", 0.9999, 0.3328, 0.5583], ["N", 0.0, 0.5, 0.5442], ["N", 0.1667, 0.8333, 0.5442], ["N", 0.0, 0.0, 0.5442], ["N", 0.1667, 0.3333, 0.5442], ["N", 0.3333, 0.6667, 0.5442], ["N", 0.3333, 0.1667, 0.5442], ["N", 0.5, 0.5, 0.5442], ["N", 0.6667, 0.8333, 0.5442], ["N", 0.5, 0.0, 0.5442], ["N", 0.6667, 0.3333, 0.5442], ["N", 0.8333, 0.6667, 0.5442], ["N", 0.8333, 0.1667, 0.5442], ["Ga", 0.0, 0.5, 0.5013], ["Ga", 0.1667, 0.8333, 0.5013], ["Ga", 0.0, 0.0, 0.5013], ["Ga", 0.1667, 0.3333, 0.5013], ["Ga", 0.3333, 0.6667, 0.5013], ["Ga", 0.3333, 0.1667, 0.5013], ["Ga", 0.5, 0.5, 0.5013], ["Ga", 0.6667, 0.8333, 0.5013], ["Ga", 0.5, 0.0, 0.5013], ["Ga", 0.6667, 0.3333, 0.5013], ["Ga", 0.8333, 0.6667, 0.5013], ["Ga", 0.8333, 0.1667, 0.5013], ["N", 0.1667, 0.6667, 0.4872], ["N", 0.3333, 1.0, 0.4872], ["N", 0.1667, 0.1667, 0.4872], ["N", 0.3333, 0.5, 0.4872], ["N", 0.5, 0.8333, 0.4872], ["N", 0.5, 0.3333, 0.4872], ["N", 0.6667, 0.6667, 0.4872], ["N", 0.8333, 1.0, 0.4872], ["N", 0.6667, 0.1667, 0.4872], ["N", 0.8333, 0.5, 0.4872], ["N", 0.0, 0.8333, 0.4872], ["N", 1.0, 0.3333, 0.4872], ["Ga", 0.1667, 0.6667, 0.4443], ["Ga", 0.3333, 1.0, 0.4443], ["Ga", 0.1667, 0.1667, 0.4443], ["Ga", 0.3333, 0.5, 0.4443], ["Ga", 0.5, 0.8333, 0.4443], ["Ga", 0.5, 0.3333, 0.4443], ["Ga", 0.6667, 0.6667, 0.4443], ["Ga", 0.8333, 1.0, 0.4443], ["Ga", 0.6667, 0.1667, 0.4443], ["Ga", 0.8333, 0.5, 0.4443], ["Ga", 0.0, 0.8333, 0.4443], ["Ga", 1.0, 0.3333, 0.4443], ["N", 0.0, 0.5, 0.4303], ["N", 0.1667, 0.8333, 0.4303], ["N", 0.0, 0.0, 0.4303], ["N", 0.1667, 0.3333, 0.4303], ["N", 0.3333, 0.6667, 0.4303], ["N", 0.3333, 0.1667, 0.4303], ["N", 0.5, 0.5, 0.4303], ["N", 0.6667, 0.8333, 0.4303], ["N", 0.5, 0.0, 0.4303], ["N", 0.6667, 0.3333, 0.4303], ["N", 0.8333, 0.6667, 0.4303], ["N", 0.8333, 0.1667, 0.4303], ["Ga", 0.0, 0.5, 0.3874], ["Ga", 0.1667, 0.8333, 0.3874], ["Ga", 0.0, 0.0, 0.3874], ["Ga", 0.1667, 0.3333, 0.3874], ["Ga", 0.3333, 0.6667, 0.3874], ["Ga", 0.3333, 0.1667, 0.3874], ["Ga", 0.5, 0.5, 0.3874], ["Ga", 0.6667, 0.8333, 0.3874], ["Ga", 0.5, 0.0, 0.3874], ["Ga", 0.6667, 0.3333, 0.3874], ["Ga", 0.8333, 0.6667, 0.3874], ["Ga", 0.8333, 0.1667, 0.3874], ["N", 0.1667, 0.6667, 0.3733], ["N", 0.3333, 1.0, 0.3733], ["N", 0.1667, 0.1667, 0.3733], ["N", 0.3333, 0.5, 0.3733], ["N", 0.5, 0.8333, 0.3733], ["N", 0.5, 0.3333, 0.3733], ["N", 0.6667, 0.6667, 0.3733], ["N", 0.8333, 1.0, 0.3733], ["N", 0.6667, 0.1667, 0.3733], ["N", 0.8333, 0.5, 0.3733], ["N", 0.0, 0.8333, 0.3733], ["N", 1.0, 0.3333, 0.3733], ["H", 0.3333, 1.0, 0.351], ["H", 0.1667, 0.1667, 0.351], ["H", 0.3333, 0.5, 0.351], ["H", 0.5, 0.8333, 0.351], ["H", 0.6667, 0.6667, 0.351], ["H", 0.6667, 0.1667, 0.351], ["H", 0.8333, 0.5, 0.351], ["H", 0.0, 0.8333, 0.351], ["H", 1.0, 0.3333, 0.351], ["Ga", 0.9939, 0.5001, 0.9998], ["Ga", 0.1582, 0.8348, 0.0039], ["Ga", 0.9936, 0.002, 0.0019], ["Ga", 0.1673, 0.3435, 0.9987], ["Ga", 0.3251, 0.6698, 0.9985], ["Ga", 0.327, 0.171, 0.0], ["Ga", 0.4999, 0.4982, 0.0006], ["Ga", 0.6593, 0.829, 0.0003], ["Ga", 0.4939, 0.0047, 0.0006], ["Ga", 0.6635, 0.3335, 0.9985], ["Ga", 0.8293, 0.6684, 0.0009], ["Ga", 0.8345, 0.1694, 0.9994], ["N", 0.1595, 0.6668, 0.0149], ["N", 0.3269, 0.004, 0.015], ["N", 0.1617, 0.1726, 0.0132], ["N", 0.3347, 0.5074, 0.0132], ["N", 0.4937, 0.8356, 0.0126], ["N", 0.4974, 0.33, 0.0148], ["N", 0.6644, 0.6675, 0.0153], ["N", 0.825, 0.9989, 0.0139], ["N", 0.6659, 0.1666, 0.0135], ["N", 0.8278, 0.5005, 0.0134], ["N", 0.9926, 0.8354, 0.0156], ["N", 0.9997, 0.3359, 0.0143], ["Ga", 0.1658, 0.6657, 0.0572], ["Ga", 0.3331, 0.0014, 0.0574], ["Ga", 0.1668, 0.1683, 0.0567], ["Ga", 0.3337, 0.5013, 0.0564], ["Ga", 0.4988, 0.8334, 0.0563], ["Ga", 0.5003, 0.3328, 0.057], ["Ga", 0.6665, 0.6666, 0.0573], ["Ga", 0.8316, 0.9999, 0.0569], ["Ga", 0.667, 0.1669, 0.0565], ["Ga", 0.8324, 0.4996, 0.0566], ["Ga", 0.9985, 0.8332, 0.0579], ["Ga", 0.0004, 0.3336, 0.0567], ["N", 0.0, 0.5, 0.071], ["N", 0.1667, 0.8333, 0.071], ["N", 0.0, 0.0, 0.071], ["N", 0.1667, 0.3333, 0.071], ["N", 0.3333, 0.6667, 0.071], ["N", 0.3333, 0.1667, 0.071], ["N", 0.5, 0.5, 0.071], ["N", 0.6667, 0.8333, 0.071], ["N", 0.5, 0.0, 0.071], ["N", 0.6667, 0.3333, 0.071], ["N", 0.8333, 0.6667, 0.071], ["N", 0.8333, 0.1667, 0.071], ["Ga", 0.0, 0.5, 0.1139], ["Ga", 0.1667, 0.8333, 0.1139], ["Ga", 0.0, 0.0, 0.1139], ["Ga", 0.1667, 0.3333, 0.1139], ["Ga", 0.3333, 0.6667, 0.1139], ["Ga", 0.3333, 0.1667, 0.1139], ["Ga", 0.5, 0.5, 0.1139], ["Ga", 0.6667, 0.8333, 0.1139], ["Ga", 0.5, 0.0, 0.1139], ["Ga", 0.6667, 0.3333, 0.1139], ["Ga", 0.8333, 0.6667, 0.1139], ["Ga", 0.8333, 0.1667, 0.1139], ["N", 0.1667, 0.6667, 0.1279], ["N", 0.3333, 1.0, 0.1279], ["N", 0.1667, 0.1667, 0.1279], ["N", 0.3333, 0.5, 0.1279], ["N", 0.5, 0.8333, 0.1279], ["N", 0.5, 0.3333, 0.1279], ["N", 0.6667, 0.6667, 0.1279], ["N", 0.8333, 1.0, 0.1279], ["N", 0.6667, 0.1667, 0.1279], ["N", 0.8333, 0.5, 0.1279], ["N", 0.0, 0.8333, 0.1279], ["N", 1.0, 0.3333, 0.1279], ["Ga", 0.1667, 0.6667, 0.1708], ["Ga", 0.3333, 1.0, 0.1708], ["Ga", 0.1667, 0.1667, 0.1708], ["Ga", 0.3333, 0.5, 0.1708], ["Ga", 0.5, 0.8333, 0.1708], ["Ga", 0.5, 0.3333, 0.1708], ["Ga", 0.6667, 0.6667, 0.1708], ["Ga", 0.8333, 1.0, 0.1708], ["Ga", 0.6667, 0.1667, 0.1708], ["Ga", 0.8333, 0.5, 0.1708], ["Ga", 0.0, 0.8333, 0.1708], ["Ga", 1.0, 0.3333, 0.1708], ["N", 0.0, 0.5, 0.1849], ["N", 0.1667, 0.8333, 0.1849], ["N", 0.0, 0.0, 0.1849], ["N", 0.1667, 0.3333, 0.1849], ["N", 0.3333, 0.6667, 0.1849], ["N", 0.3333, 0.1667, 0.1849], ["N", 0.5, 0.5, 0.1849], ["N", 0.6667, 0.8333, 0.1849], ["N", 0.5, 0.0, 0.1849], ["N", 0.6667, 0.3333, 0.1849], ["N", 0.8333, 0.6667, 0.1849], ["N", 0.8333, 0.1667, 0.1849], ["Ga", 0.0, 0.5, 0.2278], ["Ga", 0.1667, 0.8333, 0.2278], ["Ga", 0.0, 0.0, 0.2278], ["Ga", 0.1667, 0.3333, 0.2278], ["Ga", 0.3333, 0.6667, 0.2278], ["Ga", 0.3333, 0.1667, 0.2278], ["Ga", 0.5, 0.5, 0.2278], ["Ga", 0.6667, 0.8333, 0.2278], ["Ga", 0.5, 0.0, 0.2278], ["Ga", 0.6667, 0.3333, 0.2278], ["Ga", 0.8333, 0.6667, 0.2278], ["Ga", 0.8333, 0.1667, 0.2278], ["N", 0.1667, 0.6667, 0.2418], ["N", 0.3333, 1.0, 0.2418], ["N", 0.1667, 0.1667, 0.2418], ["N", 0.3333, 0.5, 0.2418], ["N", 0.5, 0.8333, 0.2418], ["N", 0.5, 0.3333, 0.2418], ["N", 0.6667, 0.6667, 0.2418], ["N", 0.8333, 1.0, 0.2418], ["N", 0.6667, 0.1667, 0.2418], ["N", 0.8333, 0.5, 0.2418], ["N", 0.0, 0.8333, 0.2418], ["N", 1.0, 0.3333, 0.2418], ["H", 0.3333, 1.0, 0.2642], ["H", 0.1667, 0.1667, 0.2642], ["H", 0.3333, 0.5, 0.2642], ["H", 0.5, 0.8333, 0.2642], ["H", 0.6667, 0.6667, 0.2642], ["H", 0.6667, 0.1667, 0.2642], ["H", 0.8333, 0.5, 0.2642], ["H", 0.0, 0.8333, 0.2642], ["H", 1.0, 0.3333, 0.2642], ["O", 0.0073, 0.4268, 0.7213], ["Al", 0.3379, 0.7602, 0.8935], ["Al", 0.8269, 0.9638, 0.8359], ["O", 0.8957, 0.4706, 0.7716], ["O", 0.3744, 0.3911, 0.9063], ["O", 0.806, 0.1187, 0.8431], ["O", 0.0208, 0.0099, 0.6553], ["O", 0.2595, 0.1846, 0.8655], ["O", 0.0152, 0.4924, 0.6552], ["O", 0.6406, 0.6818, 0.9108], ["O", 0.3938, 0.0813, 0.817], ["O", 0.2835, 0.8687, 0.9103], ["O", 0.5106, 0.84, 0.905], ["O", 0.7549, 0.4314, 0.893], ["O", 0.9676, 0.0109, 0.8642], ["O", 0.7975, 0.6178, 0.7158], ["Al", 0.1029, 0.1712, 0.8778], ["O", 0.4819, 0.5411, 0.855], ["O", 0.6838, 0.8432, 0.8585], ["Al", 0.3881, 0.5765, 0.8263], ["Al", 0.9386, 0.0919, 0.9374], ["O", 0.1244, 0.9755, 0.7083], ["O", 0.3607, 0.6913, 0.7359], ["Al", 0.6574, 0.1271, 0.7431], ["O", 0.9967, 0.3734, 0.9148], ["Al", 0.8405, 0.541, 0.8645], ["Al", 0.1927, 0.5306, 0.6679], ["O", 0.1025, 0.7106, 0.8074], ["O", 0.0934, 0.3173, 0.8631], ["O", 0.9876, 0.3217, 0.8038], ["O", 0.8023, 0.126, 0.6553], ["Al", 0.9557, 0.7396, 0.8159], ["O", 0.6864, 0.1553, 0.7066], ["Al", 0.2726, 0.3427, 0.7713], ["O", 0.6513, 0.4656, 0.7697], ["O", 0.0128, 0.5556, 0.8649], ["Al", 0.9648, 0.8525, 0.8744], ["Al", 0.3772, 0.0954, 0.779], ["O", 0.8249, 0.5529, 0.8254], ["O", 0.1175, 0.3105, 0.7531], ["Al", 0.9974, 0.0167, 0.7228], ["O", 0.8204, 0.9169, 0.7074], ["O", 0.1402, 0.8421, 0.9632], ["O", 0.0223, 0.8737, 0.9096], ["Al", 0.0819, 0.4564, 0.8822], ["O", 0.8704, 0.1825, 0.9591], ["Al", 0.8638, 0.9032, 0.7814], ["O", 0.0109, 0.1557, 0.7004], ["Al", 0.9966, 0.8455, 0.9458], ["O", 0.1808, 0.6619, 0.6911], ["Tm", 0.6995, 0.6665, 0.6792], ["O", 0.8029, 0.0056, 0.7985], ["Al", 0.1553, 0.6881, 0.8422], ["O", 0.339, 0.2001, 0.959], ["O", 0.3363, 0.692, 0.6525], ["O", 0.7267, 0.7717, 0.7592], ["O", 0.2466, 0.4747, 0.7037], ["Al", 0.6491, 0.1319, 0.6707], ["O", 0.0889, 0.7129, 0.7344], ["Al", 0.2116, 0.8962, 0.7284], ["O", 0.7346, 0.852, 0.6543], ["O", 0.4164, 0.459, 0.7495], ["Al", 0.4845, 0.1766, 0.945], ["O", 0.5433, 0.3255, 0.8566], ["Al", 0.127, 0.3829, 0.8264], ["Al", 0.4123, 0.3555, 0.8718], ["O", 0.6619, 0.2919, 0.9588], ["O", 0.9831, 0.4734, 0.96], ["O", 0.5362, 0.4862, 0.9625], ["Al", 0.6166, 0.2606, 0.8899], ["Tm", 0.3058, 0.0021, 0.8699], ["O", 0.7017, 0.2665, 0.8122], ["Al", 0.5501, 0.2, 0.8331], ["O", 0.8373, 0.6944, 0.9593], ["O", 0.0798, 0.8273, 0.8511], ["O", 0.2838, 0.9284, 0.7642], ["O", 0.2198, 0.5581, 0.8395], ["Al", 0.3246, 0.835, 0.673], ["O", 0.6271, 0.2763, 0.6562], ["Al", 0.141, 0.5011, 0.9399], ["Tm", 0.681, 0.03, 0.88], ["Al", 0.0885, 0.3224, 0.7148], ["O", 0.793, 0.984, 0.9164], ["O", 0.712, 0.1932, 0.9108], ["O", 0.1005, 0.1785, 0.9174], ["Al", 0.0392, 0.6443, 0.7715], ["O", 0.4536, 0.1801, 0.9083], ["Tm", 0.4039, 0.8089, 0.773], ["Al", 0.2737, 0.2959, 0.9352], ["O", 0.1484, 0.5642, 0.7673], ["Al", 0.5022, 0.3365, 0.7473], ["O", 0.5663, 0.6911, 0.7099], ["O", 0.2008, 0.3847, 0.9578], ["Al", 0.6387, 0.8321, 0.9246], ["O", 0.4622, 0.7165, 0.8042], ["O", 0.3153, 0.8097, 0.8583], ["O", 0.4968, 0.9806, 0.6556], ["Al", 0.8372, 0.3092, 0.9368], ["O", 0.343, 0.9331, 0.7041], ["O", 0.1854, 0.3816, 0.653], ["Al", 0.1773, 0.6026, 0.7282], ["O", 0.8126, 0.2076, 0.7645], ["O", 0.0042, 0.0024, 0.7594], ["O", 0.1924, 0.8703, 0.6544], ["Al", 0.8687, 0.0184, 0.6723], ["Al", 0.4935, 0.3108, 0.6725], ["O", 0.2252, 0.5837, 0.9043], ["O", 0.5032, 0.3326, 0.7094], ["Al", 0.2905, 0.8489, 0.9472], ["Al", 0.767, 0.6348, 0.7529], ["O", 0.2792, 0.4025, 0.8085], ["Al", 0.6442, 0.6788, 0.8712], ["O", 0.5988, 0.9406, 0.7484], ["O", 0.637, 0.7795, 0.9608], ["O", 0.5374, 0.1807, 0.7582], ["Al", 0.8135, 0.1733, 0.8044], ["O", 0.3299, 0.1677, 0.6573], ["O", 0.3381, 0.2253, 0.7692], ["O", 0.536, 0.4772, 0.656], ["O", 0.2772, 0.6836, 0.959], ["O", 0.8867, 0.8528, 0.8174], ["Al", 0.6619, 0.6331, 0.9462], ["Al", 0.759, 0.4323, 0.7949], ["Al", 0.4057, 0.5685, 0.7237], ["Tm", 0.9508, 0.5792, 0.6911], ["O", 0.8633, 0.6507, 0.6566], ["O", 0.5463, 0.1036, 0.8642], ["O", 0.8104, 0.6868, 0.8697], ["O", 0.4428, 0.0052, 0.9607], ["Al", 0.9867, 0.3743, 0.7644], ["Al", 0.1756, 0.0113, 0.6704], ["O", 0.9808, 0.988, 0.9613], ["Al", 0.6676, 0.843, 0.7312], ["O", 0.9166, 0.7119, 0.7764]]}, "definitions": "The barrier for holes is the channel's valence edge less the insulator's, and that for electrons is the insulator's conduction edge less the channel's. By our own rule, the glass's valence edge passes over one filled level for every 20 anions, which in oxides usually puts it 0.2 to 0.7 eV under the highest, and with nitrogen can put it further. Its conduction edge passes over up to as many empty levels that are spread over fewer than ten atoms.", "run_times": ["r²SCAN and HSE06 on the channel's crystal in our DFT code (4 atoms): 11 s on 16 vCPUs (Intel Xeon).", "melt, quench and vibrations of the glass with PET-MAD, 6 runs (120 atoms): 2,430 to 3,063 s each on 4 vCPUs (AMD EPYC).", "r²SCAN relaxation of the glass in our DFT code, 6 runs (120 atoms): 122 to 1,299 s each on 16 vCPUs (AMD EPYC, Intel Xeon).", "levels of the glass in our DFT code, once with HSE06 and twice with dielectric-dependent PBE0, 6 runs (120 atoms): 154 to 300 s each on 16 vCPUs (AMD EPYC, Intel Xeon).", "melt and quench of the insulator on the channel with PET-MAD, 10 runs (302 atoms): 809 to 3,175 s each on 16 vCPUs (AMD EPYC, Intel Xeon).", "r²SCAN relaxation of the stack in our DFT code, 10 runs (392 atoms): 352 to 1,225 s each on 16 vCPUs (AMD EPYC, Intel Xeon)."]}